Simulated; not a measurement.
{"formula": "AgAu2Zn4", "space_group": "P2_1/m", "property": "plasma frequency and Fermi velocity", "method": {"name": "r²SCAN", "program": "The DFT code and BoltzTraP2 26.3.1", "known_error": "In our tests on 28 metals, its plasma frequencies missed the measured ones by 13% in the median and were mostly too high, most of all in the magnets Fe and FeSn, at 1.7 and 2.6 times the measured."}, "notes": ["BoltzTraP2 interpolated the bands from 1904 irreducible k-points. The sums over the Fermi surface are at 300 K, without spin–orbit coupling. The plasma frequency is Drude's, unscreened. All electrons are taken to have one mean free path λ, which isn't calculated. Correlations that make electrons heavier are left out."], "caution": "The crystal's structure or ground state is in some doubt; see the notes after the results.", "structure": {"cell": {"a": 6.698, "b": 5.04, "c": 7.224, "beta": 114.27}, "sites": [["Ag", "2e", 0.2364, 0.25, 0.2132], ["Au", "2e", 0.6439, 0.25, 0.5736], ["Au", "2e", 0.7756, 0.25, 0.0125], ["Zn", "2e", -0.0031, 0.25, 0.4324], ["Zn", "2e", 0.0599, 0.25, 0.8122], ["Zn", "4f", 0.391, 0.0069, 0.7586]], "relaxed_in": "r²SCAN", "starting_structure": "a calculated one from the Alexandria database"}, "values": {"plasma_frequency_eV": 5.89, "rms_fermi_velocity_1e5_m_per_s": 9.9, "resistivity_times_mean_free_path_1e-16_ohm_m2": 15.0, "lowest_plasma_frequency_eV": 5.23, "highest_plasma_frequency_eV": 6.64, "resistivity_times_mean_free_path_along_best_axis_1e-16_ohm_m2": 13.0, "resistivity_times_mean_free_path_along_worst_axis_1e-16_ohm_m2": 17.5}, "ground_state": {"method": "r²SCAN", "program": "dft", "energy_above_hull_meV_per_atom": 72, "magnetic_order": "none"}, "notes_on_the_results": {"notes": ["The plasma frequency is 6.64 eV at 3° from a, 5.71 along b and 5.23 at 3° from the normal to the ab plane, with a root mean square of 5.89. On their own k-mesh, these sums have 0.21 states per eV and atom at the Fermi level.", "The resistivity times λ is 13.0 × 10⁻¹⁶ Ω m² at 7° from a, 15.1 along b and 17.5 at 7° from the normal to the ab plane, with a harmonic mean of 15.0.", "The remaining notes are on the crystal's structure and ground state.", "Another structure of this formula, one from Alexandria in space group R-3m, lies 71 meV per atom below the crystal."]}, "run_times": {"this_property": ["r²SCAN single point with band energies, 8 runs (14 atoms, 192 k-points): from 10 s (bands at 276 k-points) to 58 s (bands at 952 k-points) on 16 vCPUs, summing to 5.0 min.", "BoltzTraP2, band interpolation and Boltzmann transport, 4 runs (14 atoms): from 10 s (6 bands, 276 irreducible k-points) to 30 s (6 bands, 1,904 irreducible k-points) on 4 vCPUs (AMD EPYC), summing to 64 s.", "Together these used 85 vCPU-minutes."]}}